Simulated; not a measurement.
{"formula": "K2DyTmSe4", "space_group": "P2/m", "property": "band gap", "method": {"name": "HSE06, without phonons or spin–orbit coupling", "program": "our DFT code", "known_error": "In our tests on six semiconductors with 4f electrons in the core, HSE06's gap was narrower than the measured one, mostly an edge of absorption, by 0.35 eV on average and by up to 0.6."}, "notes": ["Real 4f levels can lie within the gap, and absorb light below it.", "Coordinates of k are in the reciprocal axes of the conventional cell.", "The remaining notes are on the crystal's structure and ground state.", "Dy and Tm are calculated as trivalent, with their 4f electrons held in the core, so those moments and levels are left out. Their PAW files are pslibrary's, regenerated with an added f projector that was set by agreement with VASP.", "Tm's empty 4f level may really lie below the conduction band, and narrow the gap."], "structure": {"cell": {"a": 7.17, "b": 4.138, "c": 7.918, "beta": 107.57}, "sites": [["K", "1a", 0, 0, 0], ["K", "1e", 0.5, 0.5, 0], ["Dy", "1f", 0, 0.5, 0.5], ["Tm", "1g", 0.5, 0, 0.5], ["Se", "2m", 0.2385, 0, 0.7069], ["Se", "2n", 0.2676, 0.5, 0.2945]], "relaxed_in": "r²SCAN+rVV10", "starting_structure": "a calculated one from the Alexandria database"}, "values": {"band_gap_eV": 2.72, "gap_type": "direct", "valence_top_at": "Γ", "conduction_bottom_at": "Γ", "least_direct_gap_eV": 2.72}, "ground_state": {"method": "r²SCAN+rVV10", "program": "our DFT code", "energy_above_hull_meV_per_atom": 1, "band_gap_eV": 2.25, "magnetic_order_without_4f_moments": "none"}, "notes_on_the_results": {"notes": ["The conduction bands are as low at the zone-boundary point k = (0.5, 0.5, −0.5), to within 0.01 eV."]}, "run_times": {"this_property": ["Our DFT code, HSE06 single point with band energies (8 atoms, 50 k-points, bands at 4 k-points): 2.0 min on 16 vCPUs (Intel Xeon)."]}}